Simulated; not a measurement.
{"formula": "BaCuSF", "space_group": "P4/nmm", "property": "band gap under pressure", "method": {"name": "r²SCAN, from cells of slightly less and more volume with the shape and atoms relaxed, at 0 K", "program": "dft", "known_error": "In our tests of r²SCAN on nine mostly stiff crystals without moments, the gap's dE/d ln V was on average 1.0 eV from the measured one and its dE/dP 7 meV per GPa, though a soft crystal's error per GPa can be many times that."}, "notes": ["The remaining notes are on the crystal's structure and ground state.", "r²SCAN puts Cu's and Ag's filled d levels too high, so such a compound's gap is typically 0.6 to 1.1 eV too narrow, and can close."], "caution": "Some of these results are doubtful; see the notes after them.", "structure": {"origin_choice": 2, "cell": {"a": 4.091, "c": 9.074}, "sites": [["Ba", "2c", 0.25, 0.25, 0.3209], ["Cu", "2a", 0.75, 0.25, 0], ["S", "2c", 0.25, 0.25, 0.8568], ["F", "2b", 0.75, 0.25, 0.5]], "relaxed_in": "r²SCAN", "starting_structure": "a calculated one from the Materials Project"}, "values": {"gap_slope_with_pressure_meV_per_GPa": -0.7, "gap_slope_with_log_volume_eV": 0.05, "least_direct_gap_slope_with_log_volume_eV": 0.05, "hydrostatic_bulk_modulus_GPa": 66.8}, "ground_state": {"method": "r²SCAN", "program": "dft", "energy_above_hull_meV_per_atom": 0, "band_gap_eV": 1.86, "magnetic_order": "none"}, "notes_on_the_results": {"notes": ["With 2% less and more volume (steps of 0.02 in ln V), and the shape and atoms relaxed, the pressure changes by +1.40 and −1.27 GPa, which is a bulk modulus of 66.8 GPa. Each 1% of volume changes a by 0.33% and c by 0.34%.", "The r²SCAN gap changes by −2 meV when squeezed and by 0 meV when stretched, so dE/d ln V is 0.05 eV and dE/dP is −0.7 meV per GPa. The two sides differ, so that slope is rough.", "The gap stays direct, so the least direct gap has nearly the same slope.", "A slope of under 1 eV in the volume is within the method's error, so even its sign is unsure."]}, "run_times": {"this_property": ["r²SCAN relaxation in a fixed cell, 5 runs (8 atoms, 256 k-points): from 11 s (1 step) to 41 s (4 steps) on 4 vCPUs (AMD EPYC), summing to 2.1 min.", "r²SCAN single point with band energies, 3 runs (8 atoms, 64 k-points, bands at 24 k-points): 6 to 9 s each on 4 vCPUs (AMD EPYC), summing to 21 s.", "Together these used 9.8 vCPU-minutes."]}}